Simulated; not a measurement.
{"material": "amorphous Si₆₆Ca₃₄ oxynitride with 26% N", "nominal_atomic_percent": {"Ca": 13.77, "N": 15.47, "O": 44.03, "Si": 26.73}, "how_its_cells_were_made": "The learned potential PET-MAD-S 1.6 cooled 6 melts of about 103 atoms (starting temperature 3500 to 4200 K) at 78 to 92 K/ps, with its pressure corrected to DFT's, to 45% of their starting temperature, and then to 300 K in a few ps. VASP, in r²SCAN+rVV10 without spin, then relaxed each glass's atoms and volume at 0 K. Springs kept the hot anions from pairing. So fast a quench leaves more disorder than a real glass has, and the composition may really crystallise or unmix.", "cell": "Number 1 of 6. One cell's values scatter about the glass's.", "atoms_in_the_cell": {"Ca": 14, "N": 16, "O": 44, "Si": 27}, "structure": {"method": "A learned potential's quench, last relaxed in r²SCAN+rVV10 by our DFT code.", "cubic_cell_side_angstrom": 10.993, "positions_angstrom": {"Ca": [[4.19, 3.07, 7.16], [0.7, 9.89, 7.82], [10.04, 10.05, 0.51], [9.03, 2.33, 0.75], [3.13, 7.81, 7.32], [7.39, 1.04, 8.82], [8.37, 5.76, 0.38], [7.18, 6.19, 6.2], [3.01, 8.65, 1.39], [9.16, 0.8, 3.48], [5.31, 8.53, 3.71], [7.55, 9.98, 5.96], [0.21, 3.54, 6.97], [1.63, 1.26, 2.49]], "N": [[2.99, 10.72, 0.42], [10.25, 7.15, 0.09], [5.34, 9.32, 1.0], [0.27, 5.15, 5.2], [6.66, 3.14, 0.25], [7.55, 3.65, 4.49], [9.32, 9.23, 2.96], [7.94, 1.48, 6.51], [5.2, 4.54, 5.54], [9.47, 3.93, 2.42], [1.2, 7.14, 8.89], [0.32, 6.0, 2.57], [5.35, 3.38, 2.79], [8.69, 4.34, 6.9], [8.92, 6.3, 3.86], [10.69, 1.05, 7.62]], "O": [[7.82, 10.01, 8.12], [3.15, 9.0, 3.57], [7.46, 1.54, 2.23], [5.22, 1.97, 5.12], [7.32, 8.15, 4.63], [2.18, 2.27, 0.29], [5.07, 6.16, 3.38], [5.96, 2.72, 8.53], [3.73, 6.95, 9.89], [0.11, 7.86, 4.49], [5.08, 1.1, 1.21], [7.81, 8.87, 10.49], [6.26, 6.94, 10.81], [0.75, 0.34, 9.94], [2.19, 3.38, 5.87], [2.85, 5.45, 4.35], [9.26, 2.92, 9.19], [9.93, 5.55, 8.98], [9.34, 0.73, 10.13], [7.37, 7.41, 8.06], [1.89, 6.81, 0.59], [4.6, 5.45, 1.01], [5.06, 4.83, 9.53], [9.92, 2.36, 5.34], [5.21, 10.95, 9.72], [0.93, 10.31, 3.84], [9.68, 10.62, 5.51], [2.01, 9.27, 6.06], [9.77, 8.34, 8.75], [10.58, 0.89, 1.8], [7.36, 7.81, 1.95], [4.56, 0.58, 7.1], [3.16, 9.69, 8.45], [0.68, 8.59, 1.95], [2.25, 4.75, 9.98], [0.64, 2.82, 9.34], [7.13, 5.21, 2.24], [3.07, 1.27, 9.05], [7.55, 4.77, 9.42], [0.37, 4.03, 0.7], [3.12, 0.36, 4.79], [5.57, 10.32, 4.98], [4.54, 7.14, 5.71], [1.27, 3.54, 3.22]], "Si": [[6.65, 8.39, 0.57], [1.68, 4.37, 4.7], [1.39, 3.51, 10.57], [0.41, 7.08, 1.28], [4.02, 0.02, 8.55], [8.85, 4.37, 8.54], [4.71, 10.77, 0.36], [10.49, 1.5, 9.21], [5.5, 5.01, 2.29], [2.23, 0.82, 10.42], [4.35, 5.8, 4.86], [4.93, 6.06, 10.54], [8.32, 4.72, 3.33], [10.67, 6.3, 4.18], [6.16, 2.26, 1.6], [10.92, 9.06, 3.4], [10.57, 7.03, 9.41], [6.27, 3.72, 9.73], [5.82, 3.36, 4.48], [9.6, 0.99, 6.36], [2.34, 9.87, 4.64], [8.1, 8.61, 8.81], [2.17, 6.41, 10.02], [8.39, 3.02, 5.89], [8.3, 7.92, 3.36], [0.09, 4.33, 2.3], [4.63, 0.5, 5.44]]}}, "density": {"method": "The volume that VASP's r²SCAN+rVV10 gave after the learned potential's quench.", "known_error": "It was 4% from the measured density (root mean square) in 45 oxide glasses and dense films.", "g_per_cm3": 2.81}, "thermal_conductivity": {"method": "Calculated by the harmonic theory of Allen and Feldman, in r²SCAN+rVV10 without spin, by our plane-wave PAW DFT code. That relaxed the cell's atoms again at its volume, to 0.003 eV/Å, and found its force constants by perturbation theory, at 500 eV and Γ. They were interpolated to 4×4×4 wavevectors, with the long-ranged forces of the Born charges. A mode's diffusivity sums its couplings to the others by the heat flux, and we gave that sum's delta function a Gaussian's standard deviation of 1.4 meV, which is four spacings of the lower half of the modes. The modes have Bose–Einstein statistics, and the structure is frozen at every temperature. Anharmonicity, the long free paths of sound waves, any electrons' heat and a film's interfaces are left out.", "known_error": "It usually reads low, and it failed its check on films. For about 55 bulk oxide glasses at room temperature, it gave a median 0.8 of the measured value, and 0.65 to 1.1 for eight in ten. About a quarter of those were measured as diffusivities, which we multiplied by our own heat capacities. For 19 oxide and nitride films the median was 0.8 too, but that range was 0.5 to 1.6, and it predicted the changes between one laboratory's films no better than assuming none. In–Zn and In–Ga–Zn oxides read 0.45 to 0.75, and no oxide of Hf or Zr could be checked. Other temperatures are nearly unchecked, and the cold values can be much lower still, as Si₃N₄'s was at 100 K.", "at_300_k_w_per_m_k": 0.895, "along_x_y_and_z_at_300_k_w_per_m_k": [0.946, 0.874, 0.866], "by_temperature_w_per_m_k": {"100 K": 0.436, "150 K": 0.617, "200 K": 0.742, "250 K": 0.83, "300 K": 0.895, "400 K": 0.982, "500 K": 1.03, "600 K": 1.07}}, "dielectric_response": {"method": "Perturbation theory in r²SCAN+rVV10 by our DFT code, on a shifted 2×2×2 mesh, with the ions' part from the harmonic modes at Γ. One soft mode can dominate that part in a cell.", "known_error": "These weren't themselves checked against measurements. In 356 oxide cells both constants were a median 2% above those of a method in VASP, whose static constant erred by about 25% against measured oxides. That one was 1.6 to 1.8 times too high for five of nine films with much La or Zr, and only 0.4 to 0.6 of the four highest measured constants, those of Nb₂O₅, SrTa₂O₆, LaLuO₃ and a bismuth borate.", "electronic_dielectric_constant": 2.96, "static_dielectric_constant": 9.44, "mean_born_charges_e": {"Ca": 2.37, "N": -2.17, "O": -1.87, "Si": 3.11}}, "run_times": ["r²SCAN+rVV10 relaxation, perturbation theory with a field and Allen–Feldman sums in our DFT code (101 atoms): 502 s on 16 vCPUs (AMD EPYC)."]}